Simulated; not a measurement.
{"formula": "Ca2InNbO6", "space_group": "P2_1/c", "property": "the electronic and static permittivities, Born charges and optical vibrations at Γ", "method": {"name": "the dielectric response, starting from the crystal as relaxed in HSE06+D3", "program": "our DFT code", "run_in": "HSE06+D3", "by_quantity": ["birefringence: HSE06+D3, of the electrons alone, at long wavelengths; in size", "refractive index: HSE06+D3, of the electrons alone, at long wavelengths"], "in_general": "Perturbation theory gives the electronic permittivity and, except in most magnets, the Born charges. Where it can't take the ground state's functional, another stands in. Harmonic vibrations give the ions' part. Against measurements, r²SCAN's electronic permittivity was typically 5% off (HSE06's 2%), at worst 31% high or 66% low, and the top frequency 3%. Across 120 crystals, r²SCAN's static permittivity was typically 4% off below 20, and 21% above. Our DFT code gives the electrons' response and force constants. A repeat uses VASP. Our own scripts take slopes where runs give only forces or Berry phases, impose symmetry and sum rules, find the modes, and apply Gonze and Lee's formulas.", "caveats": ["Our DFT code calculated the response to a field and the vibrations at Γ by perturbation theory in HSE06+D3, for the relaxed crystal. The force constants come from a coarser k-mesh than usual, and are corrected by the change that r²SCAN shows between the two. The field's k-mesh was a little too coarse. So the response is corrected by two thirds of the change that r²SCAN shows from that mesh to a converged one, since HSE06's electronic permittivity changed by about that share in our tests."]}, "values": {"electronic_permittivity": 4.11, "static_permittivity": 24.7, "refractive_index": 2.028, "birefringence": 0.024, "lowest_optical_vibration_at_Γ_in_cm⁻¹": 99, "highest_vibration_at_Γ_without_the_longitudinal_shift_in_cm⁻¹": 812, "highest_vibration_at_Γ_with_the_longitudinal_shift_in_cm⁻¹": 812}, "structure": {"cell": {"a": 5.456, "b": 5.671, "c": 9.564, "beta": 124.97}, "sites": [["Ca", "4e", 0.2621, -0.0556, 0.7475], ["In", "2a", 0, 0, 0], ["Nb", "2d", 0.5, 0, 0.5], ["O", "4e", 0.1548, -0.0407, 0.261], ["O", "4e", 0.2594, 0.1893, 0.5517], ["O", "4e", 0.3749, 0.7121, 0.5598]], "relaxed_in": "HSE06+D3", "starting_structure": "a measured one from the Crystallography Open Database"}, "notes_on_the_results": {"notes": ["Our DFT code calculated the response to a field and the vibrations at Γ by perturbation theory in HSE06+D3, for the relaxed crystal. The force constants come from a coarser k-mesh than usual, and are corrected by the change that r²SCAN shows between the two. The field's k-mesh was a little too coarse. So the response is corrected by two thirds of the change that r²SCAN shows from that mesh to a converged one, since HSE06's electronic permittivity changed by about that share in our tests. Uncorrected, its mean is 4.07.", "Electronic permittivity ε∞, with the ions held: 4.15 along b, and from 4.05 to 4.13 in the plane of a and c, with a mean of 4.11. Well below the gap and above the vibrations, the mean gives a refractive index of 2.028, and the birefringence is 0.024.", "Born charges in e, as means over directions: Ca +2.42, In +3.92, Nb +6.70, O1 −2.57 (principal values −4.05, −1.99 and −1.68), O2 −2.56 (principal values −4.04, −1.88 and −1.77), O3 −2.59 (principal values −4.19, −1.82 and −1.76).", "Static permittivity, with the ions free and the cell held: 21.5 along b, and from 21.1 to 31.6 in the plane of a and c, with a mean of 24.7. Of the 20.6 that the ions add to the mean, 2.91 comes from the vibration at 108 cm⁻¹ (kinetic energy 39% In, 36% O and 20% Nb), 2.70 from that at 207 cm⁻¹ (56% O, 27% In and 12% Nb) and 2.33 from that at 151 cm⁻¹ (38% Ca, 29% In and 28% O). The polar vibrations' mean frequency, weighted by what each adds and taken over inverse squares, is 181 cm⁻¹.", "Optical vibrations at Γ, without the longitudinal shift, run from 99 to 812 cm⁻¹, and number 57. The lowest one's kinetic energy is 30% Nb, 29% O, 28% In and 14% Ca, and the highest one's 100% O. With the field that a long polar wave brings, the polar vibrations reach 768 cm⁻¹ at most, so the highest frequency is still the 812 of one that isn't polar."]}, "run_times": {"this_calculation": ["Our DFT code, HSE06+D3 DFPT Γ-point phonons with their ground state (20 atoms, 18 k-points): 19 min on 16 vCPUs (AMD EPYC).", "Our DFT code, r²SCAN DFPT Γ-point phonons with their ground state, 2 runs (20 atoms): 2.9 min (18 k-points) and 4.8 min (36 k-points) on 16 vCPUs (AMD EPYC).", "Our DFT code, HSE06 single point (20 atoms, 12 k-points): 18 s on 16 vCPUs (AMD EPYC).", "Our DFT code, HSE06 DFPT permittivity and Born charges with their ground state (20 atoms, 12 k-points): 4.5 min on 16 vCPUs (Intel Xeon).", "Our DFT code, r²SCAN DFPT permittivity and Born charges with their ground state, 2 runs (20 atoms): 23 s (12 k-points) and 97 s (36 k-points, 144-point k-mesh for the field's response in a reduced basis) on 16 vCPUs (AMD EPYC).", "Together these used 9.0 vCPU-hours."]}}